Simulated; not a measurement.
{"formula": "Cs2CuF4", "space_group": "I4/mmm", "property": "refractive index and optical absorption", "method": {"name": "r²SCAN by independent particles, moved to HSE06's gap, without excitons, local fields, phonons or spin–orbit coupling", "program": "dft", "known_error": "We have no test on magnets, and in our tests on 54 other crystals with direct gaps over 1.2 eV, it missed the refractive index measured below the gap by 3% on average."}, "notes": ["In a magnet one shift for all transitions is crude, and those within an ion's own shell, which colour many such crystals, are missing.", "The onsets share the error of HSE06's gap. In our tests on 44 magnetic insulators of 3d metals, HSE06 missed the measured gap, mostly an edge of absorption, by 0.7 eV on average, and was usually too wide.", "Coordinates of k are in the reciprocal axes of the conventional cell.", "The remaining notes are on the crystal's structure and ground state.", "r²SCAN can choose the wrong magnetic order, or give one to a crystal that really has none."], "caution": "Some of these results are doubtful; see the notes after them.", "values": {"refractive_index_at_long_wavelengths": 1.42, "electronic_permittivity": 2.02, "refractive_index_at_589_nm": 1.43, "refractive_index_at_589_nm_by_polarisation": {"across c": 1.44, "along c": 1.42}, "birefringence_at_long_wavelengths": 0.02, "birefringence_at_589_nm": 0.022, "abbe_number": 83, "onset_of_direct_absorption_at_1_per_μm_eV": 7.25, "onset_above_band_gap_eV": 2.12, "onset_of_direct_absorption_at_10_per_μm_eV": 7.41, "direct_absorption_at_589_nm_per_μm": 0, "efficiency_of_an_ideal_solar_cell_0.5_μm_thick_by_direct_absorption_percent": 0.0}, "structure": {"cell": {"a": 6.597, "c": 7.847}, "sites": [["Cs", "4d", 0, 0.5, 0.25], ["Cu", "2a", 0, 0, 0], ["F", "8h", 0.2007, 0.2007, 0]], "relaxed_in": "r²SCAN", "starting_structure": "a calculated one from the Alexandria database"}, "ground_state": {"method": "r²SCAN", "program": "dft", "energy_above_hull_meV_per_atom": 47, "magnetic_order": "ferromagnetic", "kind_of_order_is_decided_in_this_method": false}, "notes_on_the_results": {"notes": ["Every transition is moved up by 2.97 eV, which makes the least direct gap 5.97 eV, as in HSE06. The band gap in HSE06 is 5.13 eV, and without a phonon or the flip of a spin nothing is absorbed between the two.", "The transition across r²SCAN's least direct gap, at the zone-boundary point k = (0.5, 0.5, 0), is forbidden or nearly so: its Kane energy 2|p|²/m is under 0.01 eV. The first transition at that point whose mean Kane energy is 1 eV or more lies 2.71 eV higher.", "Direct absorption that is under 1 per μm, but can still matter in a thick piece, begins at the least direct gap of 5.97 eV.", "Some polarisation reaches 1 per μm at 7.15 eV, but from 7.85 to 8.02 eV none does, and only at 8.65 eV do they all. By axis, it is first reached at 7.15 eV across c and 8.65 eV along c. In between, the strongest absorption falls back to 0.22 per μm, at 7.95 eV.", "Up to 13 eV, the mean ε₂, smoothed by 0.1 eV, has peaks of 0.64 at 7.5 eV and 2.6 at 8.7 eV.", "A weaker band lies below the main absorption, and the onset at 1 per μm may be either's.", "The remaining notes are on the crystal's structure and ground state.", "The crystal lies 47 meV per atom above another structure of this formula, one built by analogy in space group Cmce.", "The magnetic order is undecided, since the lowest states are too close to rank with confidence.", "The gap depends on the order: in r²SCAN and on the same k-points, another state, with opposed spins and no net moment, has a gap that is 0.10 eV wider.", "Without a U, the gap in r²SCAN of a compound with moments on an open d shell can be several times too narrow."]}, "run_times": {"this_property": ["HSE06 single point with band energies (7 atoms, 75 k-points, bands at 4 k-points, spin-polarised): 27 s on 16 vCPUs (Intel Xeon).", "r²SCAN single point with independent-particle optics (7 atoms, 6×6×6 k-mesh, 65 bands, k·p interpolation between the k-points, spin-polarised): 39 s on 4 vCPUs (AMD EPYC).", "r²SCAN single point with independent-particle optics (7 atoms, 6×6×6 k-mesh, 1 k-point for the optics, 15 empty bands, spin-polarised): 18 s on 4 vCPUs (AMD EPYC).", "Together these used 11 vCPU-minutes."]}}